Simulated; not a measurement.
{"series": "Sr through openings in monolayer 1H-NbS₂", "what_changes": "the opening", "about": "These values are gathered from the members' own records, and the series may have further members that aren't given here. A pair of members is compared in the methods that have both. The methods disagree on it if two put it in opposite orders, each by more than any stated margin, and it's otherwise too close to tell if one is within that margin. Signs are counted likewise. A percentage is null where the mean size is within the margin. Agreement between methods doesn't show that they're right.", "quantities": [{"quantity": "the barrier for one neutral atom to pass through, from where it lands on the upper face (0 where it falls into the opening; a low one can hide a deep trap, as it leaves out the energy to get away), in eV", "methods_and_checks": ["Plane-wave PAW DFT in our DFT code, on a neutral, free-standing sheet. r²SCAN+rVV10 (in TaS₂ and NbS₂, rev-vdW-DF2) relaxed the minima and paths, which the learned potential PET-MAD-S 1.6 proposed, and the other functionals are single points at its structures. The barriers are unchecked, as we found no measured one for a metal's passage through a known opening. Against related measurements, mostly on supported sheets or bulk crystals, r²SCAN+rVV10 missed two of our marks. Taking a top under the free atom's energy plus 0.3 eV as passable, it gave 4 of 5 reported outcomes (3 of them inferred with DFT's help), but not the only one that was blocked, Au at bilayer silica. For K on graphene it gave a binding 46% (0.46 eV) stronger, and a height just over 7% lower, than those on graphite, against marks of 25% and 7%. It met our marks on 6 bond lengths in graphene's holes (1.2% off on average; 4 are EXAFS fits of N-doped carbon powders) and on adatoms' sites and magnetism (5 of 6 right, but not Co's site). The search can miss a lower path or minimum. A second one, with other random starts and twice the effort, moved 5 of 58 random cases' barriers by over 0.1 eV: one down by 0.4 eV (53%), and four up by 8 to 14%. Another learned potential led DFT to a barrier over 0.1 eV lower in 2 of 27 (by 4 to 5%), and to such a deeper minimum in 1 of 28 (by 7% of its binding). Cells about twice as large moved 10 barriers by 0.05 eV on average (1.5% of their mean, but 45% of the smallest), and their binding energies by up to 7%, though the cases that depend most on the k-mesh weren't among them. In 4 cases VASP, on the same structures, differed by up to 0.02 eV in the barrier (at most 8%) and up to 0.13 eV in the binding energy (29% of that one)."], "members": [{"member": "no defect", "rev-vdW-DF2": 6.13, "r²SCAN+rVV10": 6.53, "RPBE": 6.09}, {"member": "one S vacancy in the upper face", "rev-vdW-DF2": 4.97, "r²SCAN+rVV10": 5.32, "RPBE": 4.83}, {"member": "two S vacancies, one in each face and as close as they can be", "note": "A trap lies on the path, out of which the atom has to climb about 4.0 eV in rev-vdW-DF2, more than the barrier from above.", "rev-vdW-DF2": 3.44, "r²SCAN+rVV10": 3.69, "RPBE": 3.53}], "agreement": {"margin": 0.1, "all methods": {"on_each_member's_sign": {"agree": 3, "disagree": 0}, "on_each_pair's_order": {"agree": 3, "disagree": 0}}, "r²SCAN+rVV10 against rev-vdW-DF2": {"on_each_member's_sign": {"agree": 3, "disagree": 0}, "on_each_pair's_order": {"agree": 3, "disagree": 0}, "mean_difference": 0.333, "mean_absolute_difference_as_percent_of_the_mean_size": 6.9, "mean_absolute_difference_in_changes_between_members_as_percent_of_their_mean_size": 5.6}, "RPBE against rev-vdW-DF2": {"on_each_member's_sign": {"agree": 3, "disagree": 0}, "on_each_pair's_order": {"agree": 3, "disagree": 0}, "mean_difference": -0.03, "mean_absolute_difference_as_percent_of_the_mean_size": 1.9, "mean_absolute_difference_in_changes_between_members_as_percent_of_their_mean_size": 8.6}}}, {"quantity": "the atom's binding energy in the deepest minimum that was found at the opening with the sheet's atoms in their places, from the free atom (positive where it binds), in eV", "methods_and_checks": ["Plane-wave PAW DFT in our DFT code, on a neutral, free-standing sheet. r²SCAN+rVV10 (in TaS₂ and NbS₂, rev-vdW-DF2) relaxed the minima and paths, which the learned potential PET-MAD-S 1.6 proposed, and the other functionals are single points at its structures. The barriers are unchecked, as we found no measured one for a metal's passage through a known opening. Against related measurements, mostly on supported sheets or bulk crystals, r²SCAN+rVV10 missed two of our marks. Taking a top under the free atom's energy plus 0.3 eV as passable, it gave 4 of 5 reported outcomes (3 of them inferred with DFT's help), but not the only one that was blocked, Au at bilayer silica. For K on graphene it gave a binding 46% (0.46 eV) stronger, and a height just over 7% lower, than those on graphite, against marks of 25% and 7%. It met our marks on 6 bond lengths in graphene's holes (1.2% off on average; 4 are EXAFS fits of N-doped carbon powders) and on adatoms' sites and magnetism (5 of 6 right, but not Co's site). The search can miss a lower path or minimum. A second one, with other random starts and twice the effort, moved 5 of 58 random cases' barriers by over 0.1 eV: one down by 0.4 eV (53%), and four up by 8 to 14%. Another learned potential led DFT to a barrier over 0.1 eV lower in 2 of 27 (by 4 to 5%), and to such a deeper minimum in 1 of 28 (by 7% of its binding). Cells about twice as large moved 10 barriers by 0.05 eV on average (1.5% of their mean, but 45% of the smallest), and their binding energies by up to 7%, though the cases that depend most on the k-mesh weren't among them. In 4 cases VASP, on the same structures, differed by up to 0.02 eV in the barrier (at most 8%) and up to 0.13 eV in the binding energy (29% of that one)."], "members": [{"member": "no defect", "rev-vdW-DF2": 5.11, "r²SCAN+rVV10": 5.32, "RPBE": 4.47}, {"member": "one S vacancy in the upper face", "note": "In rev-vdW-DF2 a minimum away from the opening lies 0.2 eV deeper.", "rev-vdW-DF2": 4.45, "r²SCAN+rVV10": 5.03, "RPBE": 3.79}, {"member": "two S vacancies, one in each face and as close as they can be", "note": "In rev-vdW-DF2 a minimum with an atom of the sheet out of its place lies 0.51 eV deeper. In rev-vdW-DF2 a minimum away from the opening lies 0.1 eV deeper.", "rev-vdW-DF2": 4.59, "r²SCAN+rVV10": 5.18, "RPBE": 4.08}], "agreement": {"margin": 0.1, "all methods": {"on_each_member's_sign": {"agree": 3, "disagree": 0}, "on_each_pair's_order": {"agree": 3, "disagree": 0}}, "r²SCAN+rVV10 against rev-vdW-DF2": {"on_each_member's_sign": {"agree": 3, "disagree": 0}, "on_each_pair's_order": {"agree": 3, "disagree": 0}, "mean_difference": 0.46, "mean_absolute_difference_as_percent_of_the_mean_size": 9.8, "mean_absolute_difference_in_changes_between_members_as_percent_of_their_mean_size": 57.6}, "RPBE against rev-vdW-DF2": {"on_each_member's_sign": {"agree": 3, "disagree": 0}, "on_each_pair's_order": {"agree": 3, "disagree": 0}, "mean_difference": -0.603, "mean_absolute_difference_as_percent_of_the_mean_size": 12.8, "mean_absolute_difference_in_changes_between_members_as_percent_of_their_mean_size": 22.7}}}]}